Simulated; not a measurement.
{"property": "capture of carriers at a defect's level", "host": "tetragonal SrTiO₃", "formula": "SrTiO3", "space_group": "I4/mcm", "defect": "Cd on a site of Ti", "symbol": "Cd_Ti", "level": "(-1/-2)", "series": ["Capture at the levels of Cd_Ti in tetragonal SrTiO₃", "Capture at the (-1/-2) level of Cd_Ti in tetragonal SrTiO₃, alone and with a neighbouring defect", "Capture at the (-1/-2) level of defects on a site of Ti in tetragonal SrTiO₃", "Capture at the (-1/-2) level of Cd on a cation's site, in several hosts"], "method": "Every value is calculated by DFT, and not measured, in our plane-wave PAW DFT code. Each is under its method's name: the screened hybrid HSE06; DD-r²SCAN, which is r²SCAN with a share of 1/ε∞ = 0.177 of unscreened exact exchange; the middle-range hybrid HISS; or plain r²SCAN, whose gap is too narrow. The cell has 130 sites, on r²SCAN's lattice, with one mean-value k-point and smooth cutoffs centred on 510 eV (HSE06 and HISS) and 540 eV (DD-r²SCAN and r²SCAN). Each charge's start came from a search of many sites, shapes and spins in r²SCAN and HSE06. HSE06 relaxed those starts. To find two states that a downhill path joins, one charge's structure is then given the other charge and relaxed. Each method relaxed both states at those spins, and followed each along the line through the minima, with closed shells kept unpolarised. Lower electronic states were searched for at both minima's structures, and not at the other points. The points take a looser SCF tolerance than the default, which moved a test's energy by under 0.2 meV. Where the carrier leaves its orbital on the defect, the difference of the two curves is extended as a straight line. Levels have Kumagai and Oba's correction (Phys. Rev. B 89, 195205), and count from that method's own band edges. The ions beyond the cell are added, as a second vibration that a point charge displaces, to the relaxation energies, Huang–Rhys factors, light, barriers and cross-sections. Cross-sections follow Alkauskas, Yan and Van de Walle (Phys. Rev. B 90, 075202), on each method's anharmonic curves. All take HSE06's electron–phonon coupling with the bands within 26 meV of the edge, uncorrected for the cell's charge, and a point charge's Sommerfeld factor at HSE06's harmonic mean mass. That analysis is by our own code. There is no spin–orbit coupling, dispersion term, vibrational entropy or narrowing of the gap by vibrations.", "lab_check": {"result": "This kind missed most of the marks that were set before it was compared with measurements. Only its levels passed. The figures are HSE06's, mostly for Si, Ge and GaN, and no gate oxide or silicon nitride was checked.", "levels": "Passed in HSE06 and DD-r²SCAN, and missed in the other two. 55 of 57 were found, and missed by 0.13 eV on average (10% of the gap), and by up to 0.67. DD-r²SCAN's missed by 0.13, HISS's by 0.18 and r²SCAN's by 0.28. Differences within a host missed by 0.14 eV, which is 90% of their mean size, though those over 0.2 eV had the right sign in 93% of pairs. The only three in oxides (Ga₂O₃ and ZnO) were all about 0.4 eV too shallow (34 to 71% of their depth). HSE06's gaps of GaN and AlN are 8% too narrow, and the other hybrids' 5 to 16% too wide. Oxides' gaps may be further off.", "relaxation_energies": "Missed. 20 were too large by 0.17 eV on average (53% of the measured mean), as an offset and not a factor, and the other hybrids' were larger still. In GaN about 0.07 eV of that comes from how the measured ones are defined. Changes within a host were good to 28%, and those over 0.1 eV had the right sign in 96% of pairs. Ten phonon energies were 37% too low, largely as they leave out the ions beyond the cell.", "light": "Missed. All 16 energies were too low, by 0.45 eV on average (17%; DD-r²SCAN's missed by 12% and HISS's by 11%) and by up to 1.3 in ZnO, though changes over 0.2 eV within a host all had the right sign. Ten widths in GaN were within 11% on average, but their order was unreliable.", "cross_sections": "Missed badly. 30 of 44 got a value. The 16 that release under three times their relaxation energy were off by a median factor of 10, and by up to 10⁵. The other 14 were off by a median factor of about 6,000, and by up to 10¹⁰ or more, nearly all too low, as were all 7 at attractive centres.", "barriers": "Missed. The cross-sections' own had a value for only 11, which missed by 0.02 eV on average, or as much as their size. Of the 16 classical barriers on the curves, 8 were under 0.1 eV, and the rest were 0.12 to 2.3 eV. So a high barrier or a small cross-section here doesn't show that the real capture is slow."}, "known_error": "A random sample, of 69 levels of 25 defects, was repeated in HSE06 in a cell about twice as large, at one k-point. In gaps over 2 eV the levels moved by 0.3% of the gap on average, the relaxation energies by 1.5% of their mean and the barriers by 5% of theirs. In narrower gaps those were 1.3%, 7% and 27%, the last mostly in a few cases. Cross-sections typically moved under twofold, but at worst by over 10⁵ (in Ge). By the later, fuller set of those repeats, about one in nine distances between the minima, and one in seven Huang–Rhys factors, moved by 10% or more. Searching 26 crossings in all coordinates changed their barriers by about 20% of their mean, and lowered 5 by over 0.1 eV. In a small cell, VASP's HSE06 repeated 172 sums of the two relaxation energies to 0.3% of their mean in the wider gaps, and to 0.5% in the narrower. In one more it ended in another electronic state, and was 55% higher. A barrier that rests on an extended curve is rough. Searching 47 defects again, with three times the random moves, found a state that was over 0.1 eV lower at 5 of their 154 stable charges (3%), all in oxides.", "definitions": "Q is the mass-weighted distance along the straight line from the higher charge's minimum (x = 0) to the lower's (x = 1). A charge's relaxation energy is its energy at the other's structure above its own minimum. Its phonon energy is from the cell's curvature along Q about that minimum, and its Huang–Rhys factor counts the phonons in its relaxation. A barrier on the curves is the least classical energy at which the two states meet, with the carrier at its band's edge. Tunnelling or a crossing off the line can make a real activation energy far lower, and a repulsive centre's field adds to it. Marcus's is (released − λ)²/4λ, for the mean relaxation energy λ, where the two are within twofold. A capture is inverted if it releases more than the final charge's relaxation energy. Light's energies are vertical ones, between the level and that band's edge. They're given where they lie in the gap and both charges keep the carrier on the defect, and don't show that it glows. A width is at half height, for a Gaussian. It takes one vibration along the line for all those in the cell, and so is narrower than they would give wherever soft and stiff ones both take part. A cross-section is for direct capture by many phonons alone, into one final structure, and is the coefficient over √(3kT/m), with the density-of-states mass. It leaves out capture through excited or hydrogen-like states, other vibrations, Auger capture and light, so a real one can be far larger. The carrier is taken to be in its band, though many oxides trap holes by themselves. A host's atom between the sites, with an empty site beside it, has sometimes just swung aside by about 1 Å, with its bonds whole. A small v is a vacancy.", "notes_with_values_in_HSE06_unless_they_name_another_method": ["This host has a very soft polar vibration, so its values depend more than most on the cell and the lattice.", "Some of these results are doubtful; see the notes after them."], "band_gap_eV": {"HSE06": 3.35, "DD-r²SCAN": 3.75, "HISS": 4.06, "r²SCAN": 2.3}, "level_above_valence_band_eV": {"HSE06": 0.46, "DD-r²SCAN": 0.66, "HISS": 0.8, "r²SCAN": -0.01}, "distance_between_the_minima_u½Å": {"HSE06": 5.48, "DD-r²SCAN": 4.51, "HISS": 4.6, "r²SCAN": 1.38}, "longest_move_of_an_atom_Å": {"HSE06": 0.32, "DD-r²SCAN": 0.3, "HISS": 0.32, "r²SCAN": 0.07}, "part_of_each_relaxation_energy_from_ions_beyond_the_cell_eV": 0.31, "states": [{"charge": -1, "net_spin_μB": 1, "structure_in_HSE06": "One Cd lies on a 6-fold site of Ti, with 6 O at 2.14 to 2.22 Å.", "relaxation_is_a_rough_one_from_an_extended_curve_in": "HSE06, DD-r²SCAN, HISS and r²SCAN", "relaxation_energy_eV": {"HSE06": 1.04, "DD-r²SCAN": 1.04, "HISS": 1.39, "r²SCAN": 0.5}, "phonon_energy_meV": {"HSE06": 20, "DD-r²SCAN": 23, "HISS": 24, "r²SCAN": 29}, "Huang_Rhys_factor": {"HSE06": 40.0, "DD-r²SCAN": 36.0, "HISS": 48.0, "r²SCAN": 9.9}}, {"charge": -2, "net_spin_μB": 0, "structure_in_HSE06": "One Cd lies on a 6-fold site of Ti, with 6 O at 2.15 to 2.18 Å.", "relaxation_energy_eV": {"HSE06": 1.54, "DD-r²SCAN": 1.54, "HISS": 1.74, "r²SCAN": 0.62}, "phonon_energy_meV": {"HSE06": 21, "DD-r²SCAN": 24, "HISS": 25, "r²SCAN": 38}, "Huang_Rhys_factor": {"HSE06": 63.0, "DD-r²SCAN": 56.0, "HISS": 61.0, "r²SCAN": 11.0}}], "electron_capture": {"reaction": "Cd_Ti(-1) + e⁻ → Cd_Ti(-2)", "centre": "repulsive", "energy_released_eV": {"HSE06": 2.89, "DD-r²SCAN": 3.09, "HISS": 3.26, "r²SCAN": 2.31}, "Marcus's_barrier_eV": {"HSE06": 0.5, "DD-r²SCAN": 0.63, "HISS": 0.46, "r²SCAN": 1.38}, "emitted_light_eV": {"HSE06": 1.35, "DD-r²SCAN": 1.55, "HISS": 1.52, "r²SCAN": 1.69}, "its_width_at_0_K_eV": {"HSE06": 0.53, "DD-r²SCAN": 0.56, "HISS": 0.59, "r²SCAN": 0.48}, "direct_multiphonon_cross_section_at_300_K_cm²": {"HSE06": 1.2e-20, "DD-r²SCAN": 2.5e-21, "HISS": 7.1e-21}, "its_range_among_the_hybrids_in_decades": 0.7, "in_HSE06": {"coupling_eV_per_u½Å": 0.0061, "coupling_taken_at": "Cd_Ti(-1)", "Sommerfeld_factor_at_300_K": 0.83, "coefficient_at_300_K_cm³_per_s": 1.4e-13, "cross_section_cm²": {"150 K": 1.2e-21, "450 K": 6.8e-20}, "its_activation_energy_near_300_K_eV": 0.11}}, "hole_capture": {"reaction": "Cd_Ti(-2) + h⁺ → Cd_Ti(-1)", "centre": "attractive", "energy_released_eV": {"HSE06": 0.46, "DD-r²SCAN": 0.66, "HISS": 0.8, "r²SCAN": -0.01}, "barrier_rests_on_an_extended_curve_in": "HSE06, DD-r²SCAN, HISS and r²SCAN", "barrier_on_the_curves_eV": {"DD-r²SCAN": 0.05, "HISS": 0.08}, "Marcus's_barrier_eV": {"HSE06": 0.13, "DD-r²SCAN": 0.08, "HISS": 0.09, "r²SCAN": 0.14}, "absorbed_light_that_frees_the_carrier_eV": {"HSE06": 2.0, "DD-r²SCAN": 2.2, "HISS": 2.54, "r²SCAN": 0.61}, "doubts_on_the_cross_section": "An attractive centre often captures much faster through its hydrogen-like states.", "direct_multiphonon_cross_section_at_300_K_cm²": {"HSE06": 7.3e-17, "DD-r²SCAN": 6.8e-16, "HISS": 1.6e-16}, "its_range_among_the_hybrids_in_decades": 1.0, "in_HSE06": {"coupling_eV_per_u½Å": 0.0051, "coupling_taken_at": "Cd_Ti(-1)", "Sommerfeld_factor_at_300_K": 1.7, "coefficient_at_300_K_cm³_per_s": 4.8e-10, "cross_section_cm²": {"150 K": 1.8e-17, "450 K": 1.4e-16}, "its_activation_energy_near_300_K_eV": 0.05}}, "agreement_between_methods": {"the_level_lies": {"in the gap's lower half": "HSE06, DD-r²SCAN and HISS", "outside the gap": "r²SCAN"}, "the_lower_barrier_on_the_curves_is": {"the hole's": "HSE06, DD-r²SCAN, HISS and r²SCAN"}, "the_electron's_capture_is": {"inverted": "HSE06, DD-r²SCAN, HISS and r²SCAN"}, "the_hole's_capture_is": {"not inverted": "HSE06, DD-r²SCAN, HISS and r²SCAN"}, "range_of_λ_among_the_hybrids_as_percent_of_its_mean": 20}, "atoms_in_HSE06": {"orbital_that_takes_the_carrier": "By Löwdin's projections at x = 0.5 and one k-point, which can make like atoms differ, it has 36% on O7 (mostly p), 32% on O6 (mostly p) and 6% on O9 (mostly p), and 10% on the half of the atoms that is furthest from the defect.", "bonds_and_near_distances_that_change_most_Å_from_-1_to_-2": ["O6–O7 2.24 → 2.63", "O6–Sr7 3.340 → 2.956", "Sr1–O2 2.813 → 3.075", "Sr6–O1 2.968 → 2.719", "Sr3–O5 3.032 → 2.789", "Sr5–O8 2.950 → 2.709", "Ti1–O7 2.083 → 1.854"], "columns": "atom | place at x = 0, in Å from the defect's middle | move to x = 1, in Å | moments at x = 0 and 1, in μB | Bader charges likewise", "nearest_atoms": ["Cd1 | 0.00 0.00 0.00 | 0.02 -0.03 -0.01 | 0.04 0.00 | 1.35 1.33", "O1 | -0.16 -0.15 2.13 | 0.23 -0.15 0.01 | 0.01 0.00 | -1.30 -1.30", "O2 | 0.15 0.02 -2.15 | -0.04 0.21 -0.02 | 0.01 0.00 | -1.29 -1.29", "O3 | 1.77 1.23 0.08 | -0.03 0.05 0.04 | 0.00 0.00 | -1.29 -1.29", "O4 | -1.69 -1.34 -0.17 | 0.07 -0.07 -0.07 | 0.01 0.00 | -1.28 -1.30", "O5 | 1.32 -1.77 0.03 | 0.07 0.05 -0.22 | 0.01 0.00 | -1.28 -1.29", "O6 | -1.12 1.92 -0.07 | -0.14 -0.23 0.17 | 0.40 0.00 | -1.10 -1.30", "Sr1 | 0.02 -2.78 -1.97 | -0.04 -0.05 -0.01 | 0.00 0.00 | 1.64 1.63", "Sr2 | 0.03 2.76 2.00 | 0.00 -0.01 0.00 | 0.00 0.00 | 1.63 1.63", "Sr3 | 2.79 -0.03 -1.97 | -0.02 -0.02 0.03 | 0.00 0.00 | 1.64 1.63", "Sr4 | 0.02 -2.78 2.00 | 0.00 -0.04 -0.02 | 0.00 0.00 | 1.64 1.63", "Sr5 | 0.07 2.76 -2.04 | -0.07 -0.01 0.10 | 0.00 0.00 | 1.63 1.63", "Sr6 | 2.80 -0.05 1.99 | -0.03 -0.02 0.01 | 0.00 0.00 | 1.63 1.63", "Sr7 | -2.77 -0.07 2.04 | 0.03 0.02 -0.07 | 0.00 0.00 | 1.63 1.63", "O7 | -1.46 4.13 -0.10 | 0.00 0.18 -0.02 | 0.46 0.00 | -1.10 -1.34", "O8 | -2.88 2.65 -2.02 | 0.17 -0.02 0.00 | 0.00 0.00 | -1.34 -1.36", "Ti1 | 0.09 5.52 0.03 | -0.11 -0.05 0.00 | 0.00 0.00 | 2.39 2.39", "O9 | -1.26 6.83 -0.07 | 0.08 0.17 0.08 | 0.04 0.00 | -1.34 -1.35"]}, "curves_in_HSE06": {"columns": "x | Q in u½Å | the cell's energy in eV above its own minimum, of Cd_Ti(-1) | of Cd_Ti(-2). Brackets mark a point that the curve leaves out, as one charge's electrons are changing their state there or before it, and a dash one that wasn't obtained.", "points": ["-1.04 | -5.69 | 2.643 | 6.458", "-0.81 | -4.45 | 1.441 | 4.762", "-0.58 | -3.16 | 0.638 | 3.360", "-0.36 | -1.97 | 0.219 | 2.373", "0.00 | 0.00 | 0.000 | 1.229", "0.25 | 1.37 | 0.073 | 0.697", "0.50 | 2.74 | 0.249 | 0.322", "0.75 | 4.11 | 0.456 | 0.086", "1.00 | 5.48 | (0.571) | 0.000", "1.32 | 7.26 | (0.784) | 0.184", "1.57 | 8.62 | (1.249) | 0.642", "1.81 | 9.91 | – | 1.443", "2.03 | 11.15 | – | 2.645"]}, "host_crystal": {"primitive_cell_Å": ["-5.5178 0.0000 0.0000", "0.0000 -5.5178 0.0000", "2.7589 2.7589 3.9129"], "supercell_matrix": [[-2, 1, 0], [-1, -1, 1], [2, 1, 3]], "nearest_image_Å": 12.3, "means_over_directions_in_r²SCAN": {"optical_permittivity": 5.65, "static_permittivity": 335.0, "mean_longitudinal_optical_phonon_meV": 91}, "masses_of_one_band_and_valley_in_HSE06": {"electron": {"density_of_states": 1.0, "harmonic_mean": 0.59}, "hole": {"density_of_states": 3.2, "harmonic_mean": 1.2}}}, "notes_on_the_results": {"notes_with_values_in_HSE06_unless_they_name_another_method": ["Cd_Ti(-1) is never the lowest charge (a negative U), by at least 0.40 eV: 0 and -2 are equal at 0.87 eV from the valence band's edge.", "In r²SCAN an atom ended over 0.25 Å from its start, so the values are for another structure than HSE06's.", "In r²SCAN the level lies outside the gap, so one of the two charges would give up its carrier to a band.", "With no defect, this host traps two holes in HSE06 as an O–O bond, and this level is little deeper than that, if at all. ", "In the search for starts, HSE06's perfect cell of this host gained energy by distorting, and a defect's two charges may take unequal parts of that gain."]}, "run_times": ["HSE06 relaxation and search for lower electronic states in our DFT code, 3 runs (130 atoms): 24 to 45 s each on one H100.", "HSE06 in our DFT code: both charges' relaxations, the points of both curves, and the searches for lower electronic states (130 atoms): 158 s on one H100.", "HSE06 relaxation of the perfect supercell, and band edges in the primitive cell, in our DFT code (130 atoms): 22 s on one H100.", "HSE06 electron–phonon couplings with the band edges in our DFT code (130 atoms): 78 s on one H100.", "DD-r²SCAN in our DFT code: both charges' relaxations, the points of both curves, and the searches for lower electronic states (130 atoms): 198 s on one H100.", "DD-r²SCAN relaxation of the perfect supercell, and band edges in the primitive cell, in our DFT code (130 atoms): 32 s on one H100.", "HISS in our DFT code: both charges' relaxations, the points of both curves, and the searches for lower electronic states (130 atoms): 246 s on one H100.", "HISS relaxation of the perfect supercell, and band edges in the primitive cell, in our DFT code (130 atoms): 38 s on one H100.", "r²SCAN in our DFT code: both charges' relaxations, the points of both curves, and the searches for lower electronic states (130 atoms): 718 s on 32 vCPUs (AMD EPYC 9755).", "r²SCAN relaxation of the perfect supercell, and band edges in the primitive cell, in our DFT code (130 atoms): 18 s on 32 vCPUs (Intel Xeon)."]}